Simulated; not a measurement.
{"formula": "Pd2AgZn", "space_group": "P4/mmm", "property": "electron–phonon coupling and superconductivity", "method": {"name": "Harmonic phonons and their coupling to the electrons by linear response in r²SCAN, without spin–orbit coupling, and then the isotropic Eliashberg equations, with an assumed μ* of 0.13, the conventional value (arXiv:cond-mat/9604124), which we take at the phonons' root mean square energy", "program": "dft", "known_error": "In our tests on 39 superconductors it gave 0.3 to 5.5 times the measured transition temperature, and typically 1.3 times, on 20 its λ was typically 1.5 times the value inferred from experiment, and a few metals that hardly superconduct, or don't, got transitions of up to 12 K."}, "notes": ["The mesh of phonons stands for a supercell 11 Å wide. The electrons' smearing of 0.4 eV, with which the phonons were calculated, can hide a weak charge-density wave. For the sums over the Fermi surface, the phonons and their coupling were interpolated onto a much denser mesh.", "A transition temperature of zero means that none was found down to 0.1 K."], "caution": "Some of these results are doubtful; see the notes after them.", "structure": {"cell": {"a": 2.955, "c": 6.864}, "sites": [["Pd", "2g", 0, 0, 0.2777], ["Ag", "1c", 0.5, 0.5, 0], ["Zn", "1d", 0.5, 0.5, 0.5]], "relaxed_in": "r²SCAN", "starting_structure": "a calculated one from the Open Quantum Materials Database"}, "values": {"electron_phonon_coupling_lambda": 0.11, "lambda_by_the_element_that_moves": {"Pd": 0.06, "Ag": 0.03, "Zn": 0.02}, "three_lowest_branches_share_of_lambda_percent": 41, "most_strongly_coupled_share_of_the_zone_that_gives_half_of_lambda_percent": 40, "superconducting_temperature_K": 0.0, "superconducting_temperature_at_other_mu_star_K": {"0.10": 0, "0.16": 0}, "superconducting_temperature_anisotropic_K": 0.0, "sommerfeld_coefficient_with_phonon_enhancement_mJ_per_K2_per_mol_of_formula_units": 2.4, "states_of_both_spins_at_fermi_level_per_eV_per_atom": 0.23, "plasma_energy_eV": 6.6, "root_mean_square_fermi_speed_1e6_m_per_s": 1.04, "coupling_weighted_logarithmic_mean_phonon_energy_meV": 13, "coupling_weighted_root_mean_square_phonon_energy_meV": 16, "lambda_times_mean_square_phonon_energy_meV2": 27, "phonon_energy_below_which_half_of_lambda_lies_meV": 14, "highest_phonon_energy_meV": 28}, "ground_state": {"method": "r²SCAN", "program": "dft", "energy_above_hull_meV_per_atom": 0, "magnetic_order": "none"}, "notes_on_the_results": {"notes": ["With an eighth of the points on the mesh for the Fermi surface, λ comes out within 1%. The full mesh's density of states is within 3% of the converged one. The phonons' own mesh wasn't refined. At q = (0, 0, 0.5), q = (0.5, 0, 0), q = (0.5, 0, 0.5) and q = (0.5, 0.5, 0) in the reciprocal axes of the cell that is given, where a distortion would double the primitive cell, the phonons are merely interpolated, so an instability there could be missed."]}, "run_times": {"this_property": ["r²SCAN single point (4 atoms, 144 k-points): 4 s on 4 vCPUs (AMD EPYC).", "r²SCAN relaxation (4 atoms, 600 k-points, 7 steps): 9 s on 4 vCPUs (AMD EPYC).", "r²SCAN relaxation (4 atoms, 3,468 k-points, 6 steps): 24 s on 16 vCPUs (AMD EPYC).", "r²SCAN DFPT electron–phonon coupling with its ground state, Boltzmann resistivity and Eliashberg equations (4 atoms, 486 k-points, 18-point q-mesh, 9,216-point fine k- and q-mesh): 38 min on 16 vCPUs (Intel Xeon).", "Together these used 10 vCPU-hours."]}}